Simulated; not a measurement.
{"formula": "Sc3Sb2S", "space_group": "P-3m1", "property": "Mössbauer parameters", "of": {"nucleus": "121Sb"}, "method": {"name": "r²SCAN", "program": "dft", "known_error": "In our tests its isomer shifts missed 16 measured ones by 0.5 mm/s on average, and its quadrupole couplings missed 83 measured ones of various elements, three of them Sb's, by 10% in the median."}, "notes": ["The parameters are for atoms at rest. Velocities are for the γ ray of 37.13 keV. The coupling is eQVzz, for the ground level's tabulated quadrupole moment Q of −543 mb (Stone, IAEA, INDC(NDS)-0833, 2021).", "The isomer shift is against InSb, from the density at the nucleus by a straight line that is fitted to the measured shifts of 16 sites. In our tests that line put InSb itself at +0.47 mm/s, and not at zero. How well it ranks similar crystals hasn't been tested.", "Spin–orbit coupling is left out, which can move the gradients at and beside Sb. In our tests it moved some heavy elements' by next to nothing, and Bi's in Bi₂Se₃ by over half."], "values": {"sites": {"Sb": {"isomer_shift_mm_per_s": 1.38, "quadrupole_coupling_mm_per_s": 0.39, "Vzz_1e21_V_per_m2": -0.89, "asymmetry": 0, "Vzz_axis": "along c"}}}, "structure": {"cell": {"a": 3.981, "c": 9.913}, "sites": [["Sc", "1a", 0, 0, 0], ["Sc", "2d", "1/3", "2/3", 0.3564], ["Sb", "2d", "1/3", "2/3", 0.8221], ["S", "1b", 0, 0, 0.5]], "relaxed_in": "r²SCAN", "starting_structure": "a calculated one from the Open Quantum Materials Database"}, "ground_state": {"method": "r²SCAN", "program": "dft", "energy_above_hull_meV_per_atom": 63, "magnetic_order": "none"}, "notes_on_the_results": {"notes": ["By Löwdin's projections, Sb's valence shell holds 1.59 s and 4.07 p electrons, of which the p orbital along the axis of Vzz holds 1.38 electrons, and the two across it 1.35 each on average. These counts move charge from anions to cations, so they compare only between sites with like neighbours, and to about 0.03 electron. In our tests an imbalance of under 0.2 electron followed the gradient poorly. In a few test crystals an s electron was worth about −19 mm/s of shift, and a p electron +1."]}, "run_times": {"this_property": ["r²SCAN single point with electric field gradients (6 atoms, 3,087 k-points): 9 s on 16 vCPUs (AMD EPYC).", "r²SCAN single point with electric field gradients (6 atoms, 1,701 k-points): 17 s on 4 vCPUs (AMD EPYC).", "r²SCAN single point (6 atoms, 735 k-points): 13 s on 4 vCPUs (AMD EPYC).", "Together these used 4.4 vCPU-minutes."]}}